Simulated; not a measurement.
{"material": "ZrO2 with Ce on 18.8% of the cation sites, stress-free", "wanted": "its permittivity, stiffness and piezoelectric constants", "series": ["Fluorite oxides with 6 Ce on cation sites, in a cell of 32 formula units, stress-free: the host changes", "ZrO2 with 6 X on cation sites, in a cell of 32 formula units, stress-free: the element X changes", "ZrO2 with n Ce on cation sites, in a cell of 32 formula units, stress-free: the number n changes"], "method": "Plane-wave PAW DFT in our DFT code, at 0 K, in a neutral periodic cell of 32 formula units, Zr26Ce6O64, with a smooth cutoff centred at 570 eV (510 in HSE06). Structures were searched with the learned potential PET-MAD, and relaxed on the forces of r²SCAN+rVV10. The cations are in one fixed quasi-random arrangement. The search for the tetragonal phase leans against forms in which Hf and Zr lose their eighth bond, so such a form can lie lower. The cell's edges are relaxed and its angles held, but for the monoclinic one. Values in r²SCAN, PBEsol, LDA and HSE06 are each relaxed again in that functional, on its own lattice. Gaps are between the last filled and the first empty level on four k-points that include Γ, after a search for lower electronic states. Optical permittivities and Born charges are by perturbation theory, on k-points that our DFT code refines. The ions' harmonic response, the stiffness and the Berry phases are by finite differences on the k-point (¼, ¼, ¼), and in HSE06 on those four points.", "definitions": "Permittivities are relative and at fixed strain, stiffnesses are at fixed field, and piezoelectric constants are the proper ones. All are those of one domain, with no part from moving walls, hopping defects or a change of phase. Axes 1, 2 and 3 are x, y and z, which lie along or near each cell's a, b and c. In the polar phase a is the long axis, and c points along the polarisation as counted from the fluorite structure. The tetragonal phase has a cell like the fluorite's, and its fourfold axis is that of its largest shift, which is usually a. d33f is along c, with the plane across it clamped. A mean is a third of the trace. The effective polar frequency is that at which one vibration with all the Born charges' strength would give the ions' part of the permittivity. The shifts are means along axis 3, for a field or a strain along it, and linearity is tested only there. Coordinations are Hoppe's effective ones.", "known_errors": ["Mean errors of r²SCAN+rVV10 against measurements at room temperature, with marks that were set beforehand: monoclinic and polar fluorites' static permittivity, 17% on 4 values (mark 25%); bulk yttria-stabilised zirconia's static permittivity, 21% on 4 values (mark 20%) and 44% on 1 change with doping, which misses; doped tetragonal and cubic films' static permittivity, 41% on 6 values (mark 25%), which misses; yttria-stabilised zirconia's optical permittivity, 9% on 1 value (mark 10%).", "For HfO2 and its alloys alone, the sizes were off by these amounts: static permittivity −31 to +145% (8 values).", "For ZrO2 and its alloys alone, the sizes were off by these amounts: static permittivity −11 to +27% (6 values); optical permittivity +9% (1 value).", "Laboratories differ by up to about half on these permittivities. Stiffnesses, piezoelectric constants, strained films and uncompensated vacancies weren't checked against measurements.", "Against denser k-meshes, in one or two doped cells, the semilocal permittivities, stiffnesses and e33 moved by 0.2% at most, and the shears' e by under 2%, but the one k-point splits tetragonal HfO2's two equal principal values by up to 6%.", "In 16 polar cells VASP, along our DFT code's patterns of shifts, differed on average by 2.9% in the ions' part of ε33, 3.7% in e33 and 0.6% in C33.", "In 3 doped hafnias, the standard deviation between two or three quasi-random arrangements was 0 to 2% in the monoclinic phase's mean static permittivity, 1 to 5% in the polar one's, 18 to 39% in the tetragonal one's and 7 to 43% in e33.", "In 5 doped zirconias, the standard deviation between two or three quasi-random arrangements was 0 to 1% in the monoclinic phase's mean static permittivity, 1 to 10% in the polar one's, 2 to 7% in the tetragonal one's and 3 to 32% in e33."], "phases": {"polar orthorhombic (Pca2₁)": {"mean_static_permittivity": {"r²SCAN+rVV10": 30.8, "r²SCAN": 31.5, "PBEsol": 32.5, "LDA": 32.1, "HSE06": 30.2}, "static_permittivity_11_22_33": {"r²SCAN+rVV10": [24.1, 30.1, 38.2], "r²SCAN": [24.7, 31.4, 38.4], "PBEsol": [25.6, 32.3, 39.6], "LDA": [24.2, 30.2, 41.7], "HSE06": [23.4, 30.2, 37.0]}, "mean_optical_permittivity": {"r²SCAN+rVV10": 5.41, "r²SCAN": 5.4, "PBEsol": 5.97, "LDA": 5.94, "HSE06": 4.85}, "e33_C_per_m2": {"r²SCAN+rVV10": -1.64, "r²SCAN": -1.34, "PBEsol": -1.27, "LDA": -1.3, "HSE06": -1.17}, "e31_C_per_m2": {"r²SCAN+rVV10": -1.01, "r²SCAN": -1.37, "PBEsol": -0.62, "LDA": 0.36, "HSE06": -1.47}, "e32_C_per_m2": {"r²SCAN+rVV10": -1.67, "r²SCAN": -1.62, "PBEsol": -1.33, "LDA": -1.0, "HSE06": -1.57}, "e15_C_per_m2": {"r²SCAN+rVV10": -0.11, "r²SCAN": -0.16, "PBEsol": -0.07, "LDA": 0.05, "HSE06": -0.21}, "e24_C_per_m2": {"r²SCAN+rVV10": 0.76, "r²SCAN": 0.76, "PBEsol": 0.82, "LDA": 0.89, "HSE06": 0.68}, "d33_pm_per_V": {"r²SCAN+rVV10": -3.1, "r²SCAN": -1.8, "PBEsol": -2.5, "LDA": -3.6, "HSE06": -1.2}, "d31_pm_per_V": {"r²SCAN+rVV10": -0.6, "r²SCAN": -2.6, "PBEsol": 0.2, "LDA": 3.6, "HSE06": -3.3}, "d32_pm_per_V": {"r²SCAN+rVV10": -3.0, "r²SCAN": -2.7, "PBEsol": -2.7, "LDA": -2.5, "HSE06": -2.4}, "d15_pm_per_V": {"r²SCAN+rVV10": -1.4, "r²SCAN": -2.4, "PBEsol": -1.0, "LDA": 0.8, "HSE06": -3.2}, "d24_pm_per_V": {"r²SCAN+rVV10": 10.0, "r²SCAN": 10.3, "PBEsol": 11.7, "LDA": 12.1, "HSE06": 8.9}, "d33f_pm_per_V": {"r²SCAN+rVV10": -4.36, "r²SCAN": -3.55, "PBEsol": -3.41, "LDA": -3.29, "HSE06": -2.96}, "C11_C22_C33_GPa": {"r²SCAN+rVV10": [335, 383, 376], "r²SCAN": [313, 379, 377], "PBEsol": [324, 375, 372], "LDA": [353, 402, 397], "HSE06": [308, 398, 396]}, "C23_C13_C12_GPa": {"r²SCAN+rVV10": [139, 118, 143], "r²SCAN": [137, 108, 131], "PBEsol": [141, 120, 141], "LDA": [155, 140, 157], "HSE06": [142, 103, 129]}, "C44_C55_C66_GPa": {"r²SCAN+rVV10": [77, 70, 100], "r²SCAN": [75, 65, 95], "PBEsol": [71, 65, 94], "LDA": [74, 71, 100], "HSE06": [78, 63, 96]}, "Hill_bulk_and_shear_moduli_GPa": {"r²SCAN+rVV10": [210, 93], "r²SCAN": [201, 90], "PBEsol": [207, 88], "LDA": [228, 93], "HSE06": [203, 93]}, "gap_eV": {"r²SCAN+rVV10": 2.25, "r²SCAN": 2.21, "PBEsol": 1.98, "LDA": 2.03, "HSE06": 3.93}, "lattice_constants_A": {"r²SCAN+rVV10": [5.318, 5.146, 5.167], "r²SCAN": [5.335, 5.157, 5.18], "PBEsol": [5.298, 5.135, 5.155], "LDA": [5.248, 5.102, 5.119], "HSE06": [5.318, 5.136, 5.16]}, "what_explains_them_in_r²SCAN+rVV10": {"volume_per_cation_site_A3": 35.35, "density_g_per_cm3": 6.218, "by_element": {"Ce": {"coordination": 6.8, "bond_A": 2.277, "bader_charge_e": 2.41, "mean_born_charge_e": 5.56, "shift_against_O_pm_per_MV_per_cm": 1.79, "shift_against_O_pm_per_percent_of_strain": -1.58}, "Zr": {"coordination": 6.7, "bond_A": 2.151, "bader_charge_e": 2.69, "mean_born_charge_e": 5.46, "shift_against_O_pm_per_MV_per_cm": 1.4, "shift_against_O_pm_per_percent_of_strain": -1.14}, "O": {"coordination": 3.3, "bond_A": 2.168, "bader_charge_e": -1.32, "mean_born_charge_e": -2.74}}, "largest_shear_stress_that_the_held_shape_leaves_GPa": 0.7, "anions'_mean_polar_shift_A": 0.239, "effective_polar_frequency_per_cm": 270, "ions'_part_of_the_permittivity_33": {"linear": 32.8, "between fields of ±1 MV/cm": 33.0}, "with_the_ions_clamped": {"e33_C_per_m2": 0.61, "C33_GPa": 411}, "ions'_part_of_e33_C_per_m2": {"linear": -2.25, "between strains of ±0.5%": -2.27}}}, "tetragonal (P4₂/nmc)": {"mean_static_permittivity": {"r²SCAN+rVV10": 45.0, "r²SCAN": 51.7, "PBEsol": 46.4, "LDA": 37.0, "HSE06": 49.7}, "static_permittivity's_principal_values": {"r²SCAN+rVV10": [22.3, 54.5, 58.2], "r²SCAN": [22.2, 64.1, 68.8], "PBEsol": [24.6, 55.1, 59.4], "LDA": [25.8, 41.2, 43.9], "HSE06": [21.8, 61.7, 65.7]}, "mean_optical_permittivity": {"r²SCAN+rVV10": 5.48, "r²SCAN": 5.46, "PBEsol": 6.06, "LDA": 6.07, "HSE06": 4.92}, "Hill_bulk_and_shear_moduli_GPa": {"r²SCAN+rVV10": [183, 71]}, "gap_eV": {"r²SCAN+rVV10": 2.53, "r²SCAN": 2.46, "PBEsol": 2.26, "LDA": 2.34, "HSE06": 4.13}, "lattice_constants_A": {"r²SCAN+rVV10": [5.246, 5.149, 5.151], "r²SCAN": [5.274, 5.161, 5.163], "PBEsol": [5.213, 5.136, 5.138], "LDA": [5.145, 5.098, 5.101], "HSE06": [5.25, 5.14, 5.141]}, "share_of_Hf_and_Zr_with_eight_bonds_of_those_that_vacancies_allow": {"r²SCAN+rVV10": 1.0, "r²SCAN": 1.0, "PBEsol": 1.0, "LDA": 1.0, "HSE06": 1.0}, "what_explains_them_in_r²SCAN+rVV10": {"volume_per_cation_site_A3": 34.79, "density_g_per_cm3": 6.319, "by_element": {"Ce": {"coordination": 7.6, "bond_A": 2.302, "bader_charge_e": 2.41, "mean_born_charge_e": 5.46, "shift_against_O_pm_per_MV_per_cm": 1.32}, "Zr": {"coordination": 6.7, "bond_A": 2.163, "bader_charge_e": 2.69, "mean_born_charge_e": 5.54, "shift_against_O_pm_per_MV_per_cm": 2.14}, "O": {"coordination": 3.4, "bond_A": 2.187, "bader_charge_e": -1.32, "mean_born_charge_e": -2.76}}, "anions'_mean_tetragonal_shift_along_a_b_c_A": [0.23, 0.04, 0.05], "effective_polar_frequency_per_cm": 217, "ions'_part_of_the_permittivity_33": {"linear": 49.3, "between fields of ±1 MV/cm": 49.4}}}, "monoclinic (P2₁/c)": {"not_found": "It distorted past our own limits for counting it as that phase. It ended 0.24 Å rms from the pure monoclinic phase, with 4 atoms over 0.7 Å from its sites, and 35% of the way to the tetragonal phase."}}, "changes": {"from": "ZrO2, stress-free", "the polar phase's mean static permittivity": {"r²SCAN+rVV10": 5.8, "r²SCAN": 5.7, "PBEsol": 6.1, "LDA": 7.6, "HSE06": 5.4, "methods_agree_on_the_sign": "yes"}, "the polar phase's e33, in C/m²": {"r²SCAN+rVV10": 0.02, "r²SCAN": 0.14, "PBEsol": 0.29, "LDA": 0.48, "HSE06": 0.24, "methods_agree_on_the_sign": "yes"}, "the polar phase's d33 with its plane clamped, in pm/V": {"r²SCAN+rVV10": 0.07, "r²SCAN": 0.35, "PBEsol": 0.88, "LDA": 1.47, "HSE06": 0.6, "methods_agree_on_the_sign": "yes"}, "the tetragonal phase's mean static permittivity": {"r²SCAN+rVV10": -3.7, "r²SCAN": -5.1, "PBEsol": -5.1, "LDA": -3.2, "HSE06": -2.6, "methods_agree_on_the_sign": "yes"}}, "r²SCAN+rVV10_structure_of_the_polar_phase": {"cell_A": [[10.635, 0.0, 0.0], [0.0, 10.293, 0.0], [0.0, 0.0, 10.335]], "fractional_positions": {"Ce": "0.9890 0.9993 0.9967; 0.7605 0.4998 0.7433; 0.5101 0.7566 0.7519; 0.4966 0.4962 0.4887; 0.5086 0.2457 0.2405; 0.2589 0.4954 0.7466", "Zr": "0.9861 0.9917 0.5021; 0.0155 0.7570 0.7507; 0.0155 0.7550 0.2514; 0.9844 0.4919 0.0047; 0.9894 0.4888 0.4974; 0.0126 0.2585 0.7494; 0.0148 0.2579 0.2536; 0.7624 0.9920 0.7498; 0.7689 0.9882 0.2527; 0.7366 0.7613 0.0089; 0.7404 0.7607 0.4996; 0.7682 0.4891 0.2508; 0.7357 0.2597 0.9940; 0.7375 0.2496 0.4982; 0.4823 0.9911 0.9983; 0.4859 0.9915 0.5031; 0.5151 0.7613 0.2498; 0.4878 0.4934 0.0054; 0.5117 0.2549 0.7508; 0.2611 0.9954 0.7505; 0.2640 0.9885 0.2544; 0.2355 0.7570 0.0056; 0.2336 0.7618 0.5019; 0.2601 0.4950 0.2486; 0.2355 0.2622 0.0027; 0.2354 0.2535 0.4990", "O": "0.8616 0.8554 0.8724; 0.8881 0.8563 0.6244; 0.8672 0.8551 0.3750; 0.8826 0.8527 0.1300; 0.9374 0.5961 0.8321; 0.8418 0.6015 0.5659; 0.9324 0.5901 0.3218; 0.8197 0.5932 0.0784; 0.8687 0.3531 0.8768; 0.8885 0.3542 0.6193; 0.8671 0.3547 0.3747; 0.8873 0.3588 0.1269; 0.9240 0.0947 0.8113; 0.8178 0.0863 0.5691; 0.9338 0.0909 0.3252; 0.8159 0.0991 0.0814; 0.6194 0.9022 0.8818; 0.6377 0.8922 0.6226; 0.6153 0.8855 0.3787; 0.6353 0.8941 0.1306; 0.6794 0.6590 0.8474; 0.6069 0.6411 0.5990; 0.6744 0.6466 0.3377; 0.5703 0.6588 0.0817; 0.6076 0.3869 0.8762; 0.6369 0.3746 0.6220; 0.6276 0.3837 0.3685; 0.6395 0.3934 0.1192; 0.6824 0.1593 0.8171; 0.5674 0.1516 0.5731; 0.6817 0.1439 0.3298; 0.5730 0.1548 0.0571; 0.3565 0.8665 0.8818; 0.3803 0.8688 0.6234; 0.3634 0.8507 0.3748; 0.3876 0.8610 0.1268; 0.4309 0.5880 0.8403; 0.3458 0.6185 0.5831; 0.4263 0.5949 0.3097; 0.3175 0.5959 0.0751; 0.3665 0.3470 0.8770; 0.3824 0.3526 0.6226; 0.3560 0.3611 0.3723; 0.3798 0.3670 0.1210; 0.4288 0.0896 0.8226; 0.3172 0.0951 0.5778; 0.4265 0.0802 0.3336; 0.3262 0.1028 0.0879; 0.1155 0.8886 0.8694; 0.1340 0.8899 0.6244; 0.1141 0.8901 0.3768; 0.1413 0.8864 0.1306; 0.1796 0.6640 0.8358; 0.0880 0.6424 0.5891; 0.1775 0.6533 0.3347; 0.0695 0.6558 0.0810; 0.1095 0.3860 0.8786; 0.1302 0.3813 0.6186; 0.1138 0.3898 0.3718; 0.1349 0.3965 0.1242; 0.1730 0.1502 0.8364; 0.0700 0.1504 0.5787; 0.1815 0.1532 0.3285; 0.0758 0.1647 0.0854"}}, "run_times": ["one phase's search with PET-MAD, and its r²SCAN+rVV10 relaxations in our DFT code, 3 runs (96 atoms): 207 to 271 s each on 4 vCPUs (AMD EPYC).", "one phase's search with PET-MAD, and its r²SCAN+rVV10 relaxations in our DFT code, 3 runs (96 atoms): 162 to 211 s each on 8 vCPUs (AMD EPYC).", "r²SCAN+rVV10 relaxations and responses to fields and strains, for 2 phases, in our DFT code (96 atoms): 2,993 s on 8 vCPUs (AMD EPYC).", "the phases relaxed again in r²SCAN, in our DFT code, with steps from PET-MAD (96 atoms): 154 s on 4 vCPUs (AMD EPYC).", "r²SCAN relaxations and responses to fields and strains, for 2 phases, in our DFT code (96 atoms): 1,817 s on 8 vCPUs (AMD EPYC).", "the phases relaxed again in PBEsol, in our DFT code, with steps from PET-MAD (96 atoms): 91 s on 4 vCPUs (AMD EPYC).", "PBEsol relaxations and responses to fields and strains, for 2 phases, in our DFT code (96 atoms): 1,343 s on 8 vCPUs (AMD EPYC).", "the phases relaxed again in LDA, in our DFT code, with steps from PET-MAD (96 atoms): 123 s on 4 vCPUs (AMD EPYC).", "LDA relaxations and responses to fields and strains, for 2 phases, in our DFT code (96 atoms): 1,216 s on 8 vCPUs (AMD EPYC).", "HSE06 relaxations and responses to fields and strains, for 2 phases, in our DFT code (96 atoms): 343 s on one H200."]}